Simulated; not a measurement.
{"formula": "V4Cr", "space_group": "R-3m", "property": "Bader charges", "method": {"name": "r²SCAN, with Bader's analysis of the density", "program": "our DFT code", "known_error": "In our tests on over 100 crystals, our DFT code's and VASP's mean charges of an element differed by 0.01 e in the median, and by about 0.3 e at most, in perchlorates, where our DFT code's match a calculation with all the electrons."}, "notes": ["Sites are numbered by element in the order of the structure's list, and are given only where an element's atoms differ by 0.05 e or more.", "A Bader charge is not an oxidation state: in a salt it's usually smaller, and in an alloy it also counts how the atoms share the space.", "Our own script averages the atoms' charges, and gives any maximum of the density on a bond between two like atoms of a non-metal or metalloid to those atoms.", "Electrons between the atoms, as in an electride, count as an atom's unless the density has a maximum there.", "The remaining notes are on the crystal's structure and ground state.", "r²SCAN puts the magnetic metals Cr, Fe and Co too low in energy beside many of their compounds, so one that has been made can seem unstable, most of all where that element is among its competing phases."], "caution": "The crystal's structure or ground state is in some doubt; see the notes after the results.", "structure": {"cell": {"a": 4.199, "c": 12.702}, "sites": [["V", "6c", 0, 0, 0.1937], ["V", "6c", 0, 0, 0.398], ["Cr", "3a", 0, 0, 0]], "relaxed_in": "r²SCAN", "starting_structure": "a guess, made by putting other elements into another crystal's structure, and relaxing or resizing it with learned potentials"}, "values": {"mean_charges_e": {"V": 0.19, "Cr": -0.75}, "charges_of_unlike_sites_e": {"V1": 0.13, "V2": 0.25}, "mean_basin_volumes_Å3": {"V": 12.4, "Cr": 14.9}}, "ground_state": {"method": "r²SCAN", "program": "our DFT code", "energy_above_hull_meV_per_atom": 17, "magnetic_order": "ferrimagnetic", "kind_of_order_is_decided_in_this_method": false}, "notes_on_the_results": {"notes": ["The remaining notes are on the crystal's structure and ground state.", "The magnetic order is undecided, since the lowest states are too close to rank with confidence. DFT often gives a metal weak moments that the real one lacks, so this one's may not be real."]}, "run_times": {"this_property": ["Our DFT code, r²SCAN single point with Bader charges (5 atoms, 1,600 k-points, spin-polarised): 39 s on 4 vCPUs (AMD EPYC)."]}}